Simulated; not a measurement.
{"formula": "AlF3", "space_group": "Im-3", "property": "refractive index and optical absorption", "method": {"name": "r²SCAN by independent particles, moved to HSE06's gap, without excitons, local fields, phonons or spin–orbit coupling", "program": "dft", "known_error": "In our tests on 54 crystals with direct gaps over 1.2 eV, it missed the refractive index measured below the gap by 3% on average, while Abbe numbers were about a quarter too high, and absorption near the edge was often only half the measured."}, "notes": ["The onsets rest on HSE06's gap, which is too narrow in such halides, and leave out excitons, which lower a real edge and so take back part of that error. In our tests on five, that gap lay from 1.5 eV under the measured edge of absorption to 0.3 above it.", "The remaining notes are on the crystal's structure and ground state.", "The gap of a halide in r²SCAN is typically 25 to 35% too narrow, by our tests."], "structure": {"cell": {"a": 7.064}, "sites": [["Al", "8c", 0.25, 0.25, 0.25], ["F", "24g", 0, 0.2125, 0.2829]], "relaxed_in": "r²SCAN", "starting_structure": "a calculated one from the Open Quantum Materials Database"}, "values": {"refractive_index_at_long_wavelengths": 1.36, "electronic_permittivity": 1.85, "refractive_index_at_589_nm": 1.36, "abbe_number": 160, "onset_of_direct_absorption_at_1_per_μm_eV": 11.0, "onset_above_band_gap_eV": 0.59, "onset_of_direct_absorption_at_10_per_μm_eV": 11.31, "direct_absorption_at_589_nm_per_μm": 0, "efficiency_of_an_ideal_solar_cell_0.5_μm_thick_by_direct_absorption_percent": 0.0}, "measured": ["Measured on AlF3 (R-3c): refractive index 1.376.", "Measured on AlF3 (R-3c): refractive index 1.38 (average index)."], "ground_state": {"method": "r²SCAN", "program": "dft", "energy_above_hull_meV_per_atom": 0, "magnetic_order": "none"}, "notes_on_the_results": {"notes": ["Every transition is moved up by 1.45 eV, which makes the least direct gap 10.41 eV, as in HSE06. That is also its band gap.", "The transition across r²SCAN's least direct gap, at Γ, is forbidden or nearly so: its Kane energy 2|p|²/m is under 0.01 eV. The first transition at that point whose mean Kane energy is 1 eV or more lies 0.60 eV higher.", "Direct absorption that is under 1 per μm, but can still matter in a thick piece, begins at the least direct gap of 10.41 eV."]}, "run_times": {"this_property": ["HSE06 single point with band energies (16 atoms, 3×3×3 k-mesh, bands at 4 k-points): 8 s on 16 vCPUs (AMD EPYC).", "r²SCAN single point with independent-particle optics, 2 runs (16 atoms, 5×5×5 k-mesh): 7 s (1 k-point for the optics, 37 empty bands) and 58 s (53 empty bands) on 4 vCPUs (AMD EPYC).", "Together these used 6.5 vCPU-minutes."]}}